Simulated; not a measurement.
{"formula": "BiGeSbO6", "space_group": "P312", "property": "piezoelectric response", "method": {"name": "r²SCAN, from the Berry phases and stresses of strained cells, the Born charges and the vibrations at Γ, at 0 K", "program": "dft", "known_error": "In our tests of r²SCAN on three crystals like wurtzite, d₃₃ was 2 to 20% from the measured one, and a soft crystal's coefficients, or those whose electrons' and atoms' parts largely cancel, can be much further off."}, "notes": ["The coefficients are the independent ones of one domain, in Voigt's notation, with x along a and y in the plane of a and b. e is for a held strain, and d for a free crystal. Both change sign in the inverted crystal.", "The values leave out spin–orbit coupling.", "The remaining notes are on the crystal's structure and ground state.", "With spin–orbit coupling a gap in r²SCAN is usually too narrow, so it needn't be nearer the real one than the gap without."], "values": {"largest_longitudinal_e_C_per_m2": 0.28, "largest_longitudinal_d_pC_per_N": 2.0, "largest_shear_d_pC_per_N": 4.3, "size_of_hydrostatic_d_pC_per_N": 0.0, "largest_longitudinal_g_mV_m_per_N": 10.0, "largest_thickness_coupling_k2_percent": 0.1, "largest_shear_thickness_coupling_k2_percent": 0.5, "largest_clamped_film_e31f_C_per_m2": 0.42, "largest_harvesting_figure_GPa": 0.91, "e_C_per_m2": {"e14": 0.06, "e22": -0.28}, "d_pC_per_N": {"d14": 2.2, "d22": -2.0}, "elastic_constants_GPa": {"C11": 307, "C12": 138, "C13": 101, "C33": 192, "C44": 77.1, "C15": 27.0}}, "structure": {"cell": {"a": 5.139, "c": 5.016}, "sites": [["Bi", "1a", 0, 0, 0], ["Ge", "1d", "1/3", "2/3", 0.5], ["Sb", "1f", "2/3", "1/3", 0.5], ["O", "6l", 0.0118, 0.3778, 0.2868]], "relaxed_in": "r²SCAN", "starting_structure": "a calculated one, made by putting other elements into a structure from the Materials Project or the Crystallography Open Database and relaxing it with the learned potential PET-OMat"}, "ground_state": {"method": "r²SCAN", "program": "dft", "energy_above_hull_meV_per_atom": 4, "magnetic_order": "none"}, "notes_on_the_results": {"notes": ["The longitudinal e is largest in size along the lattice's [1 −1 0], at −0.28 C/m². Of that, −0.02 comes from the electrons with the atoms held, and −0.26 from the atoms' shifts, to which the vibration at 101 cm⁻¹ (58% Bi, 17% Sb and 16% O, by kinetic energy) gives −0.21.", "A plate's most nearly longitudinal thickness vibration has a coupling k² of up to 0.1%, with the plate's normal along the lattice's [1 −1 0]. Along it, the static permittivity with the cell held is 22.2, and the stiffness against stretching is 307 GPa. A shear thickness vibration's k² is up to 0.5%, with the normal along (x, y, z) = (0.97, 0.00, 0.25). Its motion is along (x, y, z) = (0.00, 1.00, 0.00), with an e of 0.27 C/m² in size and a stiffness at zero field of 71.0 GPa. The static permittivity along that normal is 22.7.", "In a film that its substrate holds in the plane, the transverse coefficient e₃₁,f, which is the charge on its faces for a stretch in the plane, is up to 0.42 C/m² in size, with the film's normal along the lattice's [1 −1 0]. With that normal, e₃₁,f is +0.42 C/m² for a stretch along (x, y, z) = (0.48, 0.84, 0.26), against +0.07 for one across that. Of the +0.42, +0.05 comes from the electrons with the atoms held, and +0.37 from the atoms' shifts, to which the vibration at 388 cm⁻¹ (86% O, by kinetic energy) gives +0.41. The harvesting figure e₃₁,f²/ε is up to 0.91 GPa, with the normal along the lattice's [1 −1 0], where the film's relative permittivity is 22.3.", "In size, the largest longitudinal d is 2.0 pC/N, along the lattice's [1 −1 0]. The largest voltage coefficient g of a plate with electrodes on its faces, which is d over the free crystal's permittivity, both along its normal, is 10.0 mV m/N, along the lattice's [1 −1 0]. The largest shear coefficient of any cut is 4.3 pC/N in size, with the field along (x, y, z) = (0.97, 0.00, 0.25), and the shear in a plane that contains the field. The crystal isn't polar, so an equal pressure on all sides gives no polarisation.", "The remaining notes are on the crystal's structure and ground state.", "Without spin–orbit coupling, a wide gap in r²SCAN of an oxide of Bi is typically within about 10% of the measured edge of absorption."]}, "run_times": {"this_property": ["r²SCAN DFPT Γ-point phonons, permittivity and Born charges with their ground state (9 atoms, 96 k-points, further k-points of its own for the field's response): 13 s on 16 vCPUs (AMD EPYC).", "r²SCAN single point with Berry-phase polarisation, 5 runs (9 atoms, 5×5×5 k-mesh): 7 to 17 s each on 4 vCPUs (Intel Xeon), summing to 75 s.", "Together these used 8.5 vCPU-minutes."]}}